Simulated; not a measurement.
{"formula": "Ti2RhPtCu2Al2", "space_group": "P-4m2", "property": "Bader charges", "method": {"name": "r²SCAN, with Bader's analysis of the density", "program": "our DFT code", "known_error": "In our tests on over 100 crystals, our DFT code's and VASP's mean charges of an element differed by 0.01 e in the median, and by about 0.3 e at most, in perchlorates, where our DFT code's match a calculation with all the electrons."}, "notes": ["Sites are numbered by element in the order of the structure's list, and are given only where an element's atoms differ by 0.05 e or more.", "A Bader charge is not an oxidation state: in a salt it's usually smaller, and in an alloy it also counts how the atoms share the space.", "Our own script averages the atoms' charges, and gives any maximum of the density on a bond between two like atoms of a non-metal or metalloid to those atoms.", "Electrons between the atoms, as in an electride, count as an atom's unless the density has a maximum there.", "The values leave out spin–orbit coupling."], "structure": {"cell": {"a": 4.297, "c": 6.087}, "sites": [["Ti", "2g", 0, 0.5, 0.2459], ["Rh", "1a", 0, 0, 0], ["Pt", "1c", 0.5, 0.5, 0.5], ["Cu", "1b", 0.5, 0.5, 0], ["Cu", "1d", 0, 0, 0.5], ["Al", "2g", 0, 0.5, 0.753]], "relaxed_in": "r²SCAN", "starting_structure": "a calculated one from the Open Quantum Materials Database"}, "values": {"mean_charges_e": {"Ti": 1.47, "Rh": -2.33, "Pt": -2.63, "Cu": -0.65, "Al": 1.66}, "charges_of_unlike_sites_e": {"Cu1": -0.7, "Cu2": -0.6}, "mean_basin_volumes_Å3": {"Ti": 9.5, "Rh": 23.6, "Pt": 25.9, "Cu": 14.7, "Al": 7.2}}, "ground_state": {"method": "r²SCAN", "program": "our DFT code", "energy_above_hull_meV_per_atom": 17, "magnetic_order": "none"}, "run_times": {"this_property": ["Our DFT code, r²SCAN single point with Bader charges (8 atoms, 768 k-points): 40 s on 4 vCPUs (AMD EPYC)."]}}